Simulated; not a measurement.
{"formula": "RuPt", "space_group": "P4/nmm", "property": "Bader charges", "method": {"name": "r²SCAN, with Bader's analysis of the density", "program": "our DFT code", "known_error": "In our tests on over 100 crystals, our DFT code's and VASP's mean charges of an element differed by 0.01 e in the median, and by about 0.3 e at most, in perchlorates, where our DFT code's match a calculation with all the electrons."}, "notes": ["A Bader charge is not an oxidation state: in a salt it's usually smaller, and in an alloy it also counts how the atoms share the space.", "Our own script averages the atoms' charges, and gives any maximum of the density on a bond between two like atoms of a non-metal or metalloid to those atoms.", "Electrons between the atoms, as in an electride, count as an atom's unless the density has a maximum there.", "The values leave out spin–orbit coupling."], "values": {"mean_charges_e": {"Ru": 0.22, "Pt": -0.22}, "mean_basin_volumes_Å3": {"Ru": 13.1, "Pt": 15.7}}, "structure": {"origin_choice": 2, "cell": {"a": 2.712, "c": 7.823}, "sites": [["Ru", "2c", 0.25, 0.25, 0.1116], ["Pt", "2c", 0.25, 0.25, 0.6347]], "relaxed_in": "r²SCAN", "starting_structure": "a calculated one from the Alexandria database"}, "ground_state": {"method": "r²SCAN", "program": "our DFT code", "energy_above_hull_meV_per_atom": 0, "magnetic_order": "none"}, "run_times": {"this_property": ["Our DFT code, r²SCAN single point with Bader charges (4 atoms, 3,468 k-points): 13 s on 4 vCPUs (AMD EPYC)."]}}